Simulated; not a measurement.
{"material": "amorphous SiO₂/largely crystalline HfO₂ with an oxide layer of Hg, at 10.9×10¹⁴ cations/cm²", "family": "thinner and thicker dipole layers between amorphous silica and largely crystalline hafnia", "design": {"dopant": "Hg", "codopant": null, "share": 50, "cations": 12}, "added_cations_1e14_per_cm2": {"Hg": 10.88}, "method": "Learned potentials made this structure. NEP89 quenched the two films, and PET-MAD relaxed them, and then, with every mass set to 25 u, melted the middle of the stack at 5000 K, held it at 3200 K for 4.5 ps, cooled it to 1400 K in 9 ps and then to 100 K, and relaxed it. r²SCAN at 500 eV (PAW, Γ point, dipole correction) then relaxed it for up to 12 steps, towards 0.12 eV/Å. Atoms tagged 0 stayed where the potentials put them, and those tagged 2 moved as one body. The undoped stacks' and crystalline oxides' values were calculated beforehand in the DFT code, with the same PAW files. A threshold shift is the vacuum step of a blank, which is the same stack with a layer of HfO₂, less this stack's. The blank's layer has as many cations as this one. What HSE06 adds to the blank is taken from a blank with eight. No cell was tested for whether bonds still join the silica to the hafnia.", "check_against_measurements": "At this dose the method failed its check. With La, Al and Y, mean shifts from the blank were 0.37 V off, where predicting no shift gives 0.29, though the three came out in the measured order. From the stack with no layer, which wasn't the check's zero, they were 0.20 V off. The measured values were interpolated or scaled from other doses, and the other elements and quantities are unchecked at this one. No measured shift was compared for Hg.", "limits": "There is no silicon channel, gate metal or fixed charge, and the layer was put at the interface by hand. The potentials have no explicit long-range electrostatics. PET-MAD's energies favour large dipoles more than r²SCAN's do, so it probably exaggerates differences between layers. The slab's free faces can set its gap. The melt's height is fixed by an assumed volume for each oxide, which the added thickness mostly repeats.", "note": "This is one small glass. Its step scatters from glass to glass by 0.6 to 1.2 V, depending on the layer, so only the mean of many is a prediction. A state's shares are as the DFT code divides it among the atoms, and another division would give other shares.", "zero_of_the_shifts": "The blank only adds HfO₂ to HfO₂, which should shift nothing, yet its vacuum step lies 0.41 ± 0.05 V from that of the stack with no layer, for an unknown cause. So the zero of these shifts is unsure by about that much, and those from the blank were mostly more negative than the measured ones.", "left_out_of_the_mean_because": "the gap was under 0.2 eV", "r2SCAN": {"vacuum_step_hafnia_less_silica_eV": 0.856, "slab_gap_eV": 0.052, "highest_filled_state_shares": {"O": 0.95, "Si": 0.0, "Hf": 0.05, "Hg": 0.0}, "lowest_empty_state_shares": {"O": 0.71, "Si": 0.01, "Hf": 0.01, "Hg": 0.27}, "threshold_shift_V": -2.605, "largest_force_left_eV_per_angstrom": 0.618, "dopants": {"Hg": {"effective_coordination_number": 2.86, "oxygen_bond_angstrom": 2.147, "share_of_its_oxygens_on_Si": 0.52, "share_of_its_oxygens_on_Hf": 0.44}}, "Si_O_Si_bridges": 44, "oxygens_on_one_Si": 8, "O_O_bonds": 0}, "structure_from_the_learned_potentials": {"cell_angstrom": [10.5, 10.5, 31.0], "elements": "O Si O O O Si Si Si Si O O Si O O O O Si O O O O O O Si O Si O O O O O Si O O O O Si O O Si O O Si O Si Si O O O Si Si Si Si O Si Si O Si O O O Si Si O O O O O O O O O O Hf O O O Hf Hf Hf O O O Hf O O O O Hf Hf Hf Hf O Hf Hf O O O O O Hf Hf O O O Hf Hf Hf O O O O O O O Hf O O O O O O O Hf O O Hf Hf Hf O O Hf O O O O Hf O O O O O O Hf O O Hg Hg O Hg Hg Hg Hg Hg Hg Hg Hg Hg O O O O O O O Hg O O", "tags": "100111011111110000011000110101110111101010111000010100011101000001110001222211122121211111112122112221212221222211121112211212122111221122112212111111111111111111111111", "positions_angstrom": [[6.275, 10.424, 11.841], [4.524, 10.298, 6.151], [1.972, 4.996, 6.697], [3.321, 10.305, 10.294], [1.772, 4.299, 10.797], [5.68, 3.311, 11.874], [3.104, 3.962, 7.267], [0.938, 7.483, 12.523], [6.907, 9.608, 10.64], [1.012, 9.308, 9.92], [8.174, 6.236, 12.866], [2.004, 9.815, 11.136], [5.874, 2.133, 12.918], [9.962, 4.387, 12.392], [4.598, 0.019, 7.789], [3.506, 0.895, 5.487], [0.924, 6.164, 7.162], [7.426, 4.479, 6.544], [9.435, 8.549, 8.861], [1.458, 5.96, 12.822], [5.674, 6.366, 21.009], [1.912, 10.171, 7.092], [0.801, 6.593, 8.731], [9.848, 1.529, 6.495], [0.224, 8.22, 13.726], [7.252, 6.898, 11.726], [3.828, 8.836, 5.926], [7.062, 3.37, 10.928], [4.62, 3.964, 6.6], [1.68, 3.164, 13.038], [3.825, 5.847, 11.083], [0.214, 7.884, 9.653], [3.237, 8.404, 8.445], [9.719, 5.504, 14.943], [5.752, 7.198, 12.254], [2.176, 8.489, 12.053], [6.724, 0.75, 13.165], [7.57, 10.186, 7.744], [0.832, 1.295, 14.603], [2.565, 8.672, 6.971], [1.426, 0.602, 11.989], [9.697, 3.078, 6.901], [8.961, 4.992, 13.642], [7.743, 8.33, 11.182], [4.633, 6.044, 12.508], [2.15, 1.126, 6.37], [9.974, 0.565, 7.808], [9.91, 5.659, 6.778], [6.497, 2.114, 7.131], [3.354, 4.479, 10.361], [7.138, 0.727, 6.56], [1.817, 1.536, 13.33], [8.919, 4.444, 7.25], [8.658, 4.427, 8.868], [4.135, 9.626, 9.073], [7.297, 4.501, 9.78], [5.63, 9.215, 9.676], [1.092, 4.483, 12.309], [6.092, 4.233, 8.746], [6.28, 0.058, 14.524], [2.488, 2.455, 7.266], [8.942, 10.105, 8.626], [6.124, 3.7, 7.203], [1.508, 7.546, 6.488], [8.492, 1.073, 5.716], [7.224, 5.954, 10.406], [8.192, 0.024, 10.029], [0.021, 7.274, 11.131], [3.309, 4.565, 8.732], [6.03, 0.002, 5.615], [0.724, 1.404, 5.638], [4.34, 3.272, 10.886], [3.602, 2.711, 23.695], [5.352, 3.828, 23.976], [0.105, 5.238, 23.494], [5.346, 5.199, 25.445], [3.828, 6.29, 13.853], [1.778, 2.767, 19.614], [7.07, 5.024, 21.375], [7.105, 1.245, 25.086], [7.103, 10.488, 23.504], [3.043, 1.649, 18.621], [1.851, 10.449, 25.458], [4.706, 0.568, 18.809], [7.1, 7.962, 23.686], [1.5, 1.717, 21.261], [3.347, 7.079, 20.641], [0.539, 6.904, 20.541], [9.17, 7.947, 20.165], [3.792, 5.26, 21.358], [10.478, 5.217, 21.416], [8.845, 2.786, 19.698], [3.59, 5.239, 23.494], [1.944, 8.379, 20.051], [8.856, 3.827, 23.979], [8.849, 5.201, 25.446], [1.873, 4.443, 21.782], [1.66, 7.659, 18.09], [8.858, 10.449, 25.456], [5.353, 10.45, 25.459], [5.35, 9.08, 23.986], [5.227, 8.041, 19.854], [3.599, 10.487, 23.502], [5.535, 4.686, 12.677], [0.105, 2.712, 23.697], [3.596, 6.49, 25.08], [1.853, 3.829, 23.982], [0.156, 0.27, 21.32], [0.104, 10.489, 23.498], [0.098, 7.963, 23.689], [5.356, 2.392, 25.505], [1.845, 7.642, 25.509], [8.521, 2.542, 17.747], [5.5, 9.175, 21.828], [5.333, 4.004, 21.907], [3.604, 1.242, 25.086], [9.192, 6.97, 18.335], [8.875, 3.879, 21.859], [8.434, 9.86, 16.501], [1.855, 2.391, 25.513], [5.35, 7.639, 25.508], [1.479, 3.92, 17.552], [10.472, 4.029, 19.789], [7.097, 6.492, 25.075], [5.228, 6.801, 18.339], [7.095, 5.238, 23.49], [7.094, 10.276, 21.34], [8.85, 9.08, 23.982], [0.104, 1.24, 25.086], [0.077, 9.412, 19.749], [7.303, 8.685, 20.007], [6.425, 9.584, 16.326], [7.106, 2.713, 23.692], [8.846, 7.642, 25.506], [8.962, 9.27, 21.876], [6.098, 4.743, 16.631], [1.848, 9.08, 23.983], [3.598, 7.962, 23.695], [5.754, 9.401, 18.215], [3.622, 9.447, 19.528], [1.849, 5.2, 25.456], [8.854, 2.392, 25.512], [8.662, 6.364, 21.289], [0.098, 6.494, 25.079], [4.601, 8.765, 15.692], [7.169, 7.714, 15.773], [4.236, 1.246, 15.338], [0.362, 5.722, 17.702], [3.351, 1.191, 13.574], [0.281, 2.484, 9.755], [9.668, 0.305, 17.729], [4.727, 4.451, 18.142], [8.089, 3.175, 15.901], [1.09, 2.667, 16.061], [3.122, 8.169, 16.846], [5.375, 6.478, 15.29], [9.07, 7.951, 14.908], [9.287, 1.886, 11.788], [3.401, 4.174, 19.693], [5.409, 1.061, 16.951], [7.316, 4.09, 19.66], [7.946, 3.776, 13.977], [0.123, 1.509, 19.128], [8.32, 0.93, 13.263], [1.605, 9.32, 21.823], [7.43, 6.068, 17.69], [6.044, 1.017, 20.161], [8.737, 1.181, 20.954]]}, "structure_after_r2SCAN": {"cell_angstrom": [10.5, 10.5, 31.0], "elements": "O Si O O O Si Si Si Si O O Si O O O O Si O O O O O O Si O Si O O O O O Si O O O O Si O O Si O O Si O Si Si O O O Si Si Si Si O Si Si O Si O O O Si Si O O O O O O O O O O Hf O O O Hf Hf Hf O O O Hf O O O O Hf Hf Hf Hf O Hf Hf O O O O O Hf Hf O O O Hf Hf Hf O O O O O O O Hf O O O O O O O Hf O O Hf Hf Hf O O Hf O O O O Hf O O O O O O Hf O O Hg Hg O Hg Hg Hg Hg Hg Hg Hg Hg Hg O O O O O O O Hg O O", "tags": "100111011111110000011000110101110111101010111000010100011101000001110001222211122121211111112122112221212221222211121112211212122111221122112212111111111111111111111111", "positions_angstrom": [[6.234, 10.452, 11.759], [4.524, 10.298, 6.151], [1.972, 4.996, 6.697], [3.328, 10.327, 10.278], [1.764, 4.332, 10.738], [5.682, 3.284, 11.852], [3.104, 3.962, 7.267], [0.964, 7.507, 12.522], [6.892, 9.594, 10.603], [1.028, 9.304, 9.884], [8.167, 6.231, 12.835], [2.003, 9.832, 11.098], [5.846, 2.11, 12.914], [10.011, 4.412, 12.365], [4.598, 0.019, 7.789], [3.506, 0.895, 5.487], [0.924, 6.164, 7.162], [7.426, 4.479, 6.544], [9.435, 8.549, 8.861], [1.511, 5.986, 12.779], [5.774, 6.074, 20.694], [1.912, 10.171, 7.092], [0.801, 6.593, 8.731], [9.848, 1.529, 6.495], [0.262, 8.196, 13.758], [7.21, 6.893, 11.728], [3.828, 8.836, 5.926], [7.064, 3.338, 10.908], [4.62, 3.964, 6.6], [1.773, 3.197, 12.952], [3.844, 5.821, 11.107], [0.217, 7.884, 9.649], [3.237, 8.404, 8.445], [9.752, 5.622, 14.828], [5.729, 7.176, 12.314], [2.186, 8.529, 12.042], [6.689, 0.716, 13.11], [7.57, 10.186, 7.744], [0.667, 1.382, 14.406], [2.565, 8.672, 6.971], [1.403, 0.641, 11.886], [9.697, 3.078, 6.901], [8.974, 4.999, 13.562], [7.702, 8.321, 11.181], [4.641, 5.985, 12.543], [2.15, 1.126, 6.37], [9.974, 0.565, 7.808], [9.91, 5.659, 6.778], [6.497, 2.114, 7.131], [3.361, 4.475, 10.354], [7.138, 0.727, 6.56], [1.773, 1.562, 13.235], [8.919, 4.444, 7.25], [8.658, 4.427, 8.868], [4.135, 9.626, 9.073], [7.294, 4.492, 9.779], [5.624, 9.175, 9.648], [1.134, 4.514, 12.264], [6.092, 4.233, 8.746], [6.259, -0.056, 14.424], [2.488, 2.455, 7.266], [8.942, 10.105, 8.626], [6.124, 3.7, 7.203], [1.508, 7.546, 6.488], [8.492, 1.073, 5.716], [7.178, 5.941, 10.413], [8.191, 0.01, 10.027], [0.029, 7.303, 11.14], [3.309, 4.565, 8.732], [6.03, 0.002, 5.615], [0.724, 1.404, 5.638], [4.336, 3.256, 10.877], [3.696, 2.408, 23.429], [5.446, 3.525, 23.711], [0.199, 4.935, 23.229], [5.439, 4.896, 25.18], [3.824, 6.11, 13.902], [1.838, 2.644, 19.261], [7.177, 4.73, 21.118], [7.198, 0.942, 24.82], [7.196, 10.185, 23.238], [3.101, 1.444, 18.334], [1.945, 10.146, 25.192], [4.728, 0.35, 18.673], [7.193, 7.659, 23.421], [1.321, 1.437, 20.705], [3.43, 6.802, 20.346], [0.618, 6.641, 20.236], [9.252, 7.705, 19.887], [3.897, 4.981, 21.1], [10.548, 4.947, 21.152], [8.944, 2.49, 19.308], [3.684, 4.936, 23.229], [2.01, 8.119, 19.791], [8.949, 3.524, 23.713], [8.942, 4.899, 25.18], [1.96, 4.127, 21.433], [1.679, 7.656, 17.75], [8.951, 10.146, 25.19], [5.446, 10.147, 25.193], [5.443, 8.777, 23.72], [5.288, 7.798, 19.668], [3.693, 10.184, 23.236], [5.593, 4.662, 12.652], [0.198, 2.409, 23.431], [3.689, 6.187, 24.814], [1.946, 3.526, 23.717], [0.202, -0.09, 21.155], [0.198, 10.186, 23.232], [0.192, 7.66, 23.424], [5.45, 2.089, 25.24], [1.938, 7.339, 25.244], [8.095, 1.947, 17.531], [5.597, 8.872, 21.526], [5.44, 3.722, 21.614], [3.697, 0.94, 24.82], [9.28, 6.799, 18.0], [8.957, 3.593, 21.574], [8.581, 9.486, 16.169], [1.949, 2.089, 25.247], [5.444, 7.336, 25.242], [1.749, 3.992, 17.282], [10.511, 3.827, 19.473], [7.191, 6.189, 24.809], [5.274, 6.55, 18.056], [7.189, 4.935, 23.225], [7.182, 10.02, 21.084], [8.944, 8.777, 23.716], [0.198, 0.938, 24.82], [0.144, 9.206, 19.477], [7.388, 8.442, 19.725], [6.487, 9.433, 16.182], [7.2, 2.41, 23.426], [8.939, 7.339, 25.241], [9.038, 9.0, 21.606], [5.996, 4.502, 16.194], [1.942, 8.777, 23.717], [3.691, 7.66, 23.43], [5.8, 9.201, 18.003], [3.694, 9.207, 19.318], [1.943, 4.897, 25.191], [8.947, 2.09, 25.247], [8.747, 6.106, 20.994], [0.192, 6.191, 24.814], [4.774, 8.443, 15.409], [7.194, 7.443, 15.802], [4.209, 1.181, 15.287], [0.374, 5.547, 17.498], [3.258, 1.11, 13.567], [0.244, 2.536, 9.763], [9.842, 0.159, 17.226], [4.685, 4.138, 17.736], [7.981, 2.923, 15.802], [1.133, 2.722, 15.866], [3.178, 8.066, 16.572], [5.366, 6.363, 15.381], [9.252, 7.69, 15.178], [9.285, 1.819, 11.78], [3.54, 3.916, 19.402], [5.454, 0.846, 16.796], [7.53, 3.952, 19.294], [8.052, 3.754, 13.961], [0.179, 1.726, 18.201], [8.278, 0.908, 13.25], [1.71, 9.044, 21.551], [7.296, 5.871, 17.833], [6.076, 0.783, 20.004], [8.87, 0.87, 20.494]]}, "run_times": ["melt and quench of 2 cells with the learned potential PET-MAD, 64 runs (168 atoms): 2,185 to 7,542 s each on 4 vCPUs (AMD EPYC, Intel Xeon).", "r²SCAN relaxation, 117 runs (168 atoms): 182 to 1,627 s each on 16 vCPUs (AMD EPYC, Intel Xeon).", "HSE06 single point, 3 runs (168 atoms): 560 to 1,955 s each on 16 vCPUs (AMD EPYC, Intel Xeon)."]}